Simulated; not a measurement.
{"step": "CH2N* → CH2* + N*", "face": "TaSi₂(10-12)", "about": "Part of a network of reactions for the thermal atomic layer deposition of TaSi2 on itself. The slab was cut from the crystal at rev-vdW-DF2's lattice (a = 4.800, c = 6.586 Å), and is 7.6 Å thick, with its lowest 52% of atoms held and Si outermost. In rev-vdW-DF2 it had the lowest surface energy of 24 endings of 6 low-index faces that aren't polar, each in its smallest cell, at chemical potentials midway between those of the film's equilibria with its two neighbouring solids. In rev-vdW-DF2's tests of this slab with Cl, CO and an adatom, a finer k-mesh than the energies' moved an energy of adsorption by up to 0.009 eV (0.6%), a wider cell (where the site was the same) by 0.01 eV (0.7%), and more held layers by 0.06 eV (3.8%), where the percentages are of those energies' mean size.", "method": "Plane-wave PAW DFT in our DFT code. rev-vdW-DF2 made the structures and vibrations, from starts that learned potentials proposed, and r²SCAN+rVV10, optB88-vdW and RPBE are single points on those structures. optB88-vdW is close kin to rev-vdW-DF2, so their agreement shows little, and RPBE has no dispersion, so it binds large fragments too weakly. A star marks what is adsorbed. Each fragment is alone in its cell on a clean face, where a film that grows is crowded and rough. Energies are electronic, with no zero-point energy unless they say so. The slab is Ta27Si60, with its lowest 45 atoms held, in a cell of 1.53 nm² by 22.5 Å, with a dipole correction. Its k-mesh is 2×2 shifted for structures and 3×3 shifted for energies, which are extrapolated from a Gaussian smearing of 0.2 eV. Each energy had a search for lower electronic states. rev-vdW-DF2's also tested for a magnet, and the other methods have spin only where it found one. Wavenumbers are with the slab held still, so by the reduced mass the stretch of a bond to one of its atoms is too low, by up to about half where that atom is much the lighter. Reactants and products are each at their lowest found, and apart, from runs that aren't among those timed here. Atoms count as bonded within 1.22 times the sum of their covalent radii plus 0.1 Å, and hollows of different stacking aren't told apart.", "search": "The learned potential PET-MAD began 18 scans and 40 guesses with the bonds half made, and refined the lowest, which it also tried at 24 other places. Another learned potential climbed from 32 copies of the lowest tops. DFT tried 3 of the lowest paths, and a lower one may exist. Moves between sites and conformers are taken to be faster than the step. One calculator jumped between all these structures, which is the likely cause of any warning on its trajectory's energy.", "known_errors": ["Against 15 barriers of small molecules on Ru, Rh, Ir and NiAl, derived from measurements (three are those of functionals that match molecular beams, one of them RPBE), the mean absolute error was 0.41 eV (46% of the mean size) in rev-vdW-DF2, 0.50 (55%) in r²SCAN+rVV10, 0.35 (39%) in optB88-vdW and 0.16 (18%) in RPBE. On average rev-vdW-DF2 put the 7 from the gas 0.56 eV (77%) too low, the 5 splittings on the surface 0.29 eV (31%) too low and the 3 recombinations 0.28 eV (22%) too high. In rev-vdW-DF2, 29 differences between them of over 0.2 eV (0.87 on average) were 58% off, and 86% had the right sign. So rev-vdW-DF2 missed our pass mark (0.2 eV and 25%, with differences under 50% off and 85% right in sign). RPBE met it. Trends between faces are barely tested. No measured case had a halogen, a precursor or a large ligand, or was on Mo or a silicide.", "A random 162 steps were searched again on PET-MAD alone, about three times as hard and from another seed. In rev-vdW-DF2 its top was over 0.1 eV lower (about 14% of a typical barrier) in 24, and that much higher in 11. Only 10 of the lower ones were converged saddles that lead to the products, and those were at most 0.5 eV lower.", "As a test of the program alone, VASP made r²SCAN+rVV10 single points on the same structures for 1099 steps of smaller fragments without spin. Its barriers differed from our DFT code's by a mean 0.004 eV (0.6% of their mean size), and by at most 0.03."], "outcome": "The top is a saddle that was converged on DFT's forces, with a negative curvature along its mode. DFT relaxations from its two sides gave the structures before and after it. Those could stop at 0.05 eV/Å, so either may be a shelf and no true minimum.", "top_above_the_reactants_eV": {"rev-vdW-DF2": 0.89, "r²SCAN+rVV10": 0.91, "optB88-vdW": 0.87, "RPBE": 0.89, "range": "0.04 eV, 4% of their mean size (0.04 eV without RPBE)"}, "reaction_energy_eV": {"rev-vdW-DF2": -0.51, "r²SCAN+rVV10": -0.58, "optB88-vdW": -0.58, "RPBE": -0.45, "range": "0.13 eV, 25% of their mean size (0.07 eV without RPBE)", "signs": "agree"}, "rates": {"about": "By transition-state theory, at kT/h over the highest in free energy of the top and the two sides, with no tunnelling, diffusion or count of equivalent paths. Where two fragments meet, a constant is per site, and is to be multiplied by both coverages. The adsorbate's atoms vibrate harmonically on a rigid slab, with imaginary modes and those under 50 cm⁻¹ raised to that, which understates the entropy of what is loosely bound.", "°C": [200, 300, 400], "forward": {"rev-vdW-DF2_zero_point_change_to_the_top_eV": -0.07, "rev-vdW-DF2_prefactor_over_the_top_at_300_°C_per_s": "6.5e+12", "log10_rate_constant_per_s": {"rev-vdW-DF2": [4.1, 5.6, 6.8], "r²SCAN+rVV10": [3.8, 5.4, 6.6], "optB88-vdW": [4.3, 5.8, 6.9], "RPBE": [4.1, 5.7, 6.8], "range": [0.5, 0.4, 0.3], "range_without_RPBE": [0.5, 0.4, 0.3]}}, "backward": {"rev-vdW-DF2_zero_point_change_to_the_top_eV": 0.01, "rev-vdW-DF2_prefactor_over_the_top_at_300_°C_per_s": "7.6e+12", "log10_rate_constant_per_s": {"rev-vdW-DF2": [-2.1, 0.5, 2.4], "r²SCAN+rVV10": [-3.2, -0.4, 1.6], "optB88-vdW": [-2.8, 0.0, 1.9], "RPBE": [-1.5, 1.0, 2.8], "range": [1.7, 1.4, 1.2], "range_without_RPBE": [1.1, 0.9, 0.8]}}}, "in_rev-vdW-DF2": {"apart": {"CH2N*": "C to 1 Ta; N to 1 Si and 2 Ta", "CH2*": "C to 1 Si and 2 Ta; H to 1 Ta", "N*": "N to 1 Si and 2 Ta"}, "along_the_path": {"before": {"eV_against_the_top_on_the_structures_mesh": -0.88, "parting_C1–N4_Å": 1.4, "bonded": "C to 1 Ta; N to 1 Si and 2 Ta"}, "top": {"eV_against_the_top_on_the_structures_mesh": 0.0, "parting_C1–N4_Å": 1.9, "bonded": "C to 1 Si and 1 Ta; N to 1 Si and 2 Ta"}, "after": {"eV_against_the_top_on_the_structures_mesh": -1.18, "parting_C1–N4_Å": 2.88, "bonded": "C to 1 Si and 1 Ta; N to 1 Si and 2 Ta"}}, "at_the_top": {"bonds_to_the_slab_Å": {"C1–Si(s)": [2.02], "C1–Ta(s)": [2.38], "N4–Si(s)": [1.84], "N4–Ta(s)": [2.05, 2.16]}, "own_bonds_Å": {"C1–H2": 1.1, "C1–H3": 1.1}, "bader_charge_e": -1.97, "bader_charges_e": {"C1": -0.64, "H2": 0.07, "H3": 0.09, "N4": -1.48}, "work_function_eV": {"clean": 4.94, "with_it": 4.71}, "d_band_centre_of_the_bonded_atoms_when_clean_eV": 0.59, "largest_move_of_a_slab_atom_Å": 0.68, "wavenumbers_cm-1": "535i 280 338 385 475 536 617 874 943 1298 2980 3066", "structure_Å": "C1 0.00 0.00 0.76; H2 0.43 -0.60 1.58; H3 -0.78 0.68 1.12; N4 -1.30 -1.06 -0.12; Ta(s) 0.41 -1.23 -1.23; Si(s) 1.15 1.23 -0.34; Ta(s) -2.55 -0.06 -1.58; Si(s) -2.56 -2.40 -0.10"}}, "doubts": ["Some of these results are doubtful; see the notes after them."], "notes_on_the_results": {"doubts": ["CH2N* moves an atom of the slab by 0.82 Å, so it doesn't simply lie on the face as that was cut.", "CH2* moves an atom of the slab by 0.92 Å, so it doesn't simply lie on the face as that was cut.", "N* moves an atom of the slab by 0.77 Å, so it doesn't simply lie on the face as that was cut."]}, "run_times": ["a search for a fragment's poses with the learned potential PET-MAD (91 atoms): 349 s on 16 vCPUs (Intel Xeon).", "a search for a step's saddles with the learned potential PET-MAD (91 atoms): 361 s on 16 vCPUs (AMD EPYC).", "rev-vdW-DF2 search for a saddle and its ends in our DFT code, with the learned potential PET-MAD choosing the steps (91 atoms): 755 s on 16 vCPUs (AMD EPYC).", "rev-vdW-DF2 relaxation of a slab in our DFT code (87 atoms): 36 s on 16 vCPUs (AMD EPYC).", "rev-vdW-DF2 single point on a slab in our DFT code, with a search for lower electronic states, 3 runs (87 to 91 atoms): 24 to 370 s each on 16 vCPUs (AMD EPYC).", "r²SCAN+rVV10 single point on a slab in our DFT code, with a search for lower electronic states, 2 runs (87 to 91 atoms): 109 to 150 s each on 16 vCPUs (AMD EPYC).", "optB88-vdW single point on a slab in our DFT code, with a search for lower electronic states, 2 runs (87 to 91 atoms): 45 to 63 s each on 16 vCPUs (AMD EPYC).", "RPBE single point on a slab in our DFT code, with a search for lower electronic states, 2 runs (87 to 91 atoms): 39 to 49 s each on 16 vCPUs (AMD EPYC).", "searches for saddles and their ends with a learned potential, and not DFT (91 atoms): 15 s on one shared H100.", "rev-vdW-DF2 force constants of an adsorbate by finite differences in our DFT code (91 atoms): 1,092 s on 16 vCPUs (Intel Xeon)."]}